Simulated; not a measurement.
{"material": "amorphous Si₅₇B₄₃ oxide", "family": "silicate glasses and oxynitrides", "design": {"base": "B", "second": "Si", "second_percent": 57, "third": null, "third_percent": 0, "fourth": null, "fourth_percent": 0, "nitrogen": 0}, "nominal_atomic_percent": {"B": 15.44, "O": 64.09, "Si": 20.47}, "method": "The learned potential PET-MAD-S 1.6 cooled 6 melts of about 103 atoms (starting temperature 4400 to 4500 K) at 120 K/ps, with its pressure corrected to DFT's, to 45% of their starting temperature, and then to 300 K in a few ps. r²SCAN+rVV10 then relaxed each glass's atoms and volume at 0 K. Springs kept the hot anions from pairing. So fast a quench leaves more disorder than a real glass has, and the composition may really crystallise or unmix. VASP then calculated the cells in r²SCAN+rVV10 at one k-point, without spin. A cell counts as relaxed if no force is over 0.15 eV/Å. A learned potential proposes how the ions follow a strain or a field, and directions in which it slides are pinned. That can leave one cell's modulus a fifth too high. The moduli are Voigt's averages, an upper bound. Neighbours are counted within 1.32 times the cation's usual distance to its three nearest anions, and their means are over the cations. The mean bond length averages each kind of bond's median. The formation energy is from the elements' crystals and molecules, whose runs had their own cutoff and k-meshes, with no correction. The electrons' responses are plain r²SCAN's. The spectrum is of independent electrons on a finer mesh, with the empty bands raised by HSE06's shift. Tauc's line is fitted where α is 30,000 to 200,000 per cm, and no gap is given where it ends well below the cells' lowest transitions. The index is at 633 nm, from ε∞ in a finite field, with that spectrum's dispersion.", "check_against_measurements": {"summary": "Against measurements on dense films and bulk glasses of oxides and oxynitrides, this method's mean error, and its root-mean-square error in a change, were: density 1% low and 5% (45 cases); Young's modulus 18% low and 21% (29 cases); index 1% high and 3% (34 cases); dielectric constant κ 3% low and 37% (76 cases); Tauc gap 13% low and 23% (31 cases, and 1 with no value). Over amorphous materials of all sorts, they were 1% high and 2% for 50 bond lengths, and 1% high and 13% for 53 coordination numbers. No formation energy or thermal conductivity was compared.", "properties": {"density": {"bar": "met", "least_change_taken_as_resolved": "12%"}, "Young's modulus": {"bar": "missed, with an error in a change of 21% (23% among films), against a bar of 11% and 64% for predicting no change", "least_change_taken_as_resolved": "26%"}, "refractive index": {"bar": "missed, with an error in a change of 4.1% among films, against a bar of 3.5% and 19% for predicting no change", "least_change_taken_as_resolved": "7%"}, "dielectric constant κ": {"bar": "missed, with an error in a change of 37% (45% among films), against a bar of 15% and 90% for predicting no change", "least_change_taken_as_resolved": "57%"}, "Tauc gap": {"bar": "missed, with an error in a change of 23%, against a bar of 9% and 39% for predicting no change", "least_change_taken_as_resolved": "26%"}, "mean bond length": {"bar": "missed, with an error in a change of 2.7% among films, against a bar of 2% and 22% for predicting no change", "least_change_taken_as_resolved": "4%"}, "mean coordination number": {"bar": "missed, with an error in a change of 13% (15% among films), against a bar of 10% and 69% for predicting no change", "least_change_taken_as_resolved": "17%"}}}, "density_g_per_cm3": {"mean": 2.032, "standard_error": 0.038, "cells": 6}, "youngs_modulus_gpa": {"mean": 43.535, "standard_error": 2.611, "cells": 6}, "refractive_index": {"mean": 1.463, "standard_error": 0.007, "cells": 4}, "static_dielectric_constant": {"mean": 3.624, "standard_error": 0.055, "cells": 4}, "tauc_gap_ev": {"mean": 8.272, "standard_error": 0.071, "cells": 4}, "mean_coordination": {"mean": 3.559, "standard_error": 0.006, "cells": 6}, "mean_bond_length_angstrom": {"mean": 1.527, "standard_error": 0.001, "cells": 6}, "formation_energy_ev_per_atom": {"mean": -2.793, "standard_error": 0.006, "cells": 6}, "reuss_lower_bound_on_youngs_modulus_gpa": 31.104, "neighbours": {"B": {"O": {"number": 2.979, "median_distance_angstrom": 1.368}}, "O": {"B": {"number": 0.722, "median_distance_angstrom": 1.368}, "Si": {"number": 1.273, "median_distance_angstrom": 1.618}}, "Si": {"O": {"number": 4.0, "median_distance_angstrom": 1.618}}}, "spectrum": {"note": "Near and below the gap it includes the defect states that so fast a quench leaves.", "photon_energy_ev": [7.3, 7.8, 8.3, 8.8, 9.3, 9.8, 10.3, 10.8, 11.3], "epsilon_2": [0.0, 0.003, 0.025, 0.162, 0.558, 1.128, 1.456, 1.587, 1.695]}, "notes_on_the_results": {"remarks": ["HSE06's highest filled and lowest empty levels at Γ, which may be a defect's, lie 7.60, 7.40, 7.26, 7.53 eV apart in the cells. It puts the six levels on each side of the gap 1.15 eV further apart, on average, than r²SCAN does.", "Tauc's line is fitted to the cells' mean r²SCAN spectrum of independent electrons, raised by that much, where α is 30,000 to 200,000 cm⁻¹. α first reaches 10,000 cm⁻¹ at 8.40 eV and 100,000 cm⁻¹ at 9.15 eV.", "The cells' own indices are 1.477, 1.459, 1.470, 1.444, and those cells' mean density is 2.079 g/cm³."]}, "run_times": ["melt and quench on the learned potential PET-MAD-S 1.6, 4 runs (103 atoms): 3,128 to 8,775 s each on 4 vCPUs (AMD EPYC, Intel Xeon).", "r²SCAN+rVV10 relaxation in VASP, 6 runs (103 atoms): 243 to 1,478 s each on 16 vCPUs (AMD EPYC, Intel Xeon).", "r²SCAN response to a field in VASP, 4 runs (103 atoms): 1,068 to 1,811 s each on 16 vCPUs (AMD EPYC).", "r²SCAN response to a field in VASP (again, by damped steps, as the Born charges had missed their sum rule), 4 runs (103 atoms): 1,287 to 3,135 s each on 16 vCPUs (AMD EPYC, Intel Xeon).", "r²SCAN+rVV10 force constants in VASP, 4 runs (103 atoms): 447 to 505 s each on 16 vCPUs (AMD EPYC, Intel Xeon).", "r²SCAN+rVV10 elastic constants in VASP, 6 runs (103 atoms): 625 to 2,068 s each on 16 vCPUs (AMD EPYC).", "HSE06 levels in VASP, 4 runs (103 atoms): 98 to 170 s each on 16 vCPUs (AMD EPYC, Intel Xeon).", "r²SCAN optical spectrum in VASP, 4 runs (103 atoms): 401 to 750 s each on 16 vCPUs (AMD EPYC, Intel Xeon).", "melt and quench on the learned potential PET-MAD-S 1.6 (with VASP's single points, to correct its pressure), 2 runs (103 atoms): 4,504 to 7,052 s each on 4 vCPUs (AMD EPYC)."]}